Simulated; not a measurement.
{"formula": "ScNbCo2Sb2", "space_group": "Pmn2_1", "property": "band gap", "method": {"name": "HSE06, without phonons or spin–orbit coupling, but for the values that name the coupling", "program": "dft", "known_error": "In our tests on eight compounds of Cr, Fe, Co or Ni without moments, HSE06's gap was always wider than the measured one, by 0.5 to 2.3 eV, about as much as it lay above plain r²SCAN's."}, "notes": ["The change that spin–orbit coupling makes to the gap is from HSE06 made self-consistent with it.", "Coordinates of k are in the reciprocal axes of the conventional cell.", "The remaining notes are on the crystal's structure and ground state.", "r²SCAN puts the magnetic metals Cr, Fe and Co too low in energy beside many of their compounds, so one that has been made can seem unstable, most of all where that element is among its competing phases."], "caution": "The crystal's structure or ground state is in some doubt; see the notes after the results.", "structure": {"cell": {"a": 4.23, "b": 8.453, "c": 5.98}, "sites": [["Sc", "2a", 0, 0.1239, 0], ["Nb", "2a", 0, 0.6253, 0.0172], ["Co", "2a", 0, 0.3851, 0.2729], ["Co", "2a", 0, 0.86, 0.2432], ["Sb", "2a", 0, 0.123, 0.4998], ["Sb", "2a", 0, 0.6274, 0.5187]], "relaxed_in": "r²SCAN", "starting_structure": "a calculated one from the Open Quantum Materials Database"}, "values": {"band_gap_eV": 1.2, "gap_type": "indirect", "valence_top_at": "Γ", "conduction_bottom_at": "zone-boundary point k = (0.5, 0, 0)", "least_direct_gap_eV": 1.27, "least_direct_gap_at": "Γ", "band_gap_with_spin_orbit_eV": 1.19, "least_direct_gap_with_spin_orbit_eV": 1.27}, "ground_state": {"method": "r²SCAN", "program": "dft", "energy_above_hull_meV_per_atom": 10, "band_gap_eV": 0.94, "band_gap_with_spin_orbit_eV": 0.93, "magnetic_order": "none"}, "notes_on_the_results": {"notes": ["The remaining notes are on the crystal's structure and ground state.", "The crystal lies 10 meV per atom above another structure of this formula, one from our own calculations in space group I-42d."]}, "run_times": {"this_property": ["HSE06 single point with band energies, 2 runs (12 atoms): 18 s (16 k-points, bands at 1 k-point) and 56 s (108 k-points, bands at 6 k-points) on 16 vCPUs (AMD EPYC).", "HSE06+SOC single point with band energies (12 atoms, 16 k-points, bands at 1 k-point): 2.4 min on 16 vCPUs (AMD EPYC).", "Together these used 58 vCPU-minutes."]}}